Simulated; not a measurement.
{"formula": "Cs2Rb3Br5", "space_group": "C2/m", "property": "point defect", "of": {"defect": "Ba on Cs's site"}, "method": {"name": "HSE06 supercell at one k-point, with the atoms held where r²SCAN+rVV10 left them after a search in PBEsol, and corrected for its size", "program": "VASP 6.6.1, with our DFT code for the band gap and the permittivities, and pydefect 0.10.1 for the correction"}, "notes": ["Charges from +1 to −1 were calculated, in a supercell of 50 atoms whose images lie 12.7 Å apart. There, at one mean-value k-point, away from Γ, VASP relaxed ten defect structures with PBEsol, and then, with r²SCAN+rVV10, the best at each charge that the defect held. A relaxation stops, often at its first step in the second functional, once it is predicted to gain under 4 meV more in the first or 8 meV in the second, and that gain is counted. One that runs out of steps may have up to 50 meV left. The size correction (after Kumagai and Oba) uses a static permittivity of 4.7 to 5.9 by axis.", "Only the nearest neighbours are listed, so longer bonds may be left out.", "The remaining notes are on the crystal's structure and ground state.", "The gap of a halide in r²SCAN+rVV10 is typically 25 to 35% too narrow, by our tests."], "caution": "Some of these results are doubtful; see the notes after them.", "structure": {"cell": {"a": 17.857, "b": 4.737, "c": 12.73, "beta": 126.7}, "sites": [["Cs", "4i", 0.17, 0, 0.7689], ["Rb", "2a", 0, 0, 0], ["Rb", "4i", 0.3864, 0, 0.6265], ["Br", "2d", 0, 0.5, 0.5], ["Br", "4i", 0.2076, 0, 0.3034], ["Br", "4i", 0.4027, 0, 0.0834]], "relaxed_in": "r²SCAN+rVV10", "starting_structure": "a calculated one from the Alexandria database"}, "values": {"host_band_gap_eV": 5.2, "stable_charges": [1, 0], "transition_levels": [{"charges": "+1/0", "above_valence_band_eV": 4.99, "below_conduction_band_eV": 0.21, "kind": "shallow donor"}]}, "ground_state": {"method": "r²SCAN+rVV10", "program": "our DFT code", "energy_above_hull_meV_per_atom": 54, "magnetic_order": "none"}, "notes_on_the_results": {"notes": ["VASP then ran HSE06 on two of the defect's structures and on the perfect cell, with the atoms held. Those are the states that were stable in r²SCAN or might become so, and the hybrid hasn't tested any other charge. The valence-band top is the perfect cell's highest level, moved by r²SCAN's step from its k-point to the true top, and the gap of 5.2 eV is HSE06's by our DFT code.", "As the Fermi level rises through the gap, the defect's charge goes from +1 to 0. (+1/0) is shallow: no deeper state of its electron was found, and a hydrogen-like model with a calculated band mass of 0.41 free-electron masses binds it by roughly 0.21 eV. No negative state was found to be stable in the gap.", "Counting from the valence-band top, the study from r²SCAN+rVV10's energies, in the same gap, has (+1/0) shallow, about 0.21 eV from the conduction-band bottom by a hydrogen-like model.", "At a charge of +1, it has 7 Br at 3.36 to 3.41 Å, where Cs had 7 Br at 3.66 to 3.76 Å.", "In HSE06 some of the charge is in a band at a charge of 0, so that state is left out.", "At a charge of −1 the extra electrons spread widely from each of the search's usual starting structures that settled in PBEsol, whose conduction band lies too low. So four distorted starting structures were relaxed again at a k-point where that band lies 0.56 eV higher. None gave a settled structure with those electrons localised in the gap. A DX centre isn't ruled out.", "These further numbers aren't settled. A state at a charge of 0 isn't counted, since some of the charge is in a band. If it is counted, then by HSE06's own states, at +1 and 0, (+1/0) lies 0.05 eV below the conduction-band bottom. The energy of so spread an electron depends on the cell. At its one k-point, the perfect crystal's lowest empty level lies 0.32 eV above the conduction-band bottom, and the electron gains up to 0.06 eV by exchange with itself.", "A shallow level's depth isn't the hybrid's own, since the model takes its mass and permittivity from the study in r²SCAN. HSE06 often makes so wide a gap too narrow, by a few tenths of an eV or, in the widest, by over 2 eV, so levels may lie further from one edge or both than is given, and one just inside the true gap may be missed."], "on_the_method": {"known_error": "Twenty donors' levels were 0.13 eV from measured ones on average, but the eight deeper than 0.1 eV were 0.3 off and the worst 1.2."}}, "run_times": {"this_property": ["Our DFT code, r²SCAN single point, 2 runs (10 atoms): 9 s (24 k-points) and 19 s (108 k-points) on 4 vCPUs (Intel Xeon).", "Our DFT code, r²SCAN single point with band energies (10 atoms, 24 k-points, bands at 74 k-points): 11 s on 16 vCPUs (Intel Xeon).", "Our DFT code, r²SCAN single point with band energies, 2 runs (10 atoms): 12 s (24 k-points, bands at 5 k-points) and 12 s (54 k-points, bands at 4 k-points) on 4 vCPUs (Intel Xeon).", "Our DFT code, HSE06 single point (10 atoms, 24 k-points): 62 s on 16 vCPUs (Intel Xeon).", "Our DFT code, r²SCAN DFPT Γ-point phonons, permittivity and Born charges with their ground state (10 atoms, 24 k-points, further k-points of its own for the field's response): 27 s on 16 vCPUs (Intel Xeon).", "pydefect, finite-size charge corrections, 10 runs: 2 to 3 s each on 4 vCPUs (AMD EPYC), summing to 22 s.", "Its runs, timed or not, include those on the perfect crystal, and the semilocal search for the defect's structures."]}}